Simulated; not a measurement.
{"formula": "Ho6Mn23", "space_group": "Fm-3m", "property": "optical response and colour of a metal", "method": {"name": "r²SCAN", "program": "our DFT code", "known_error": "In our tests on 21 metals, its reflectance near 633 nm missed the measured one by 4 percentage points in the median, but by 19 to 28 in copper, TiN and AuAl₂, and in an earlier test by 38 in VN."}, "notes": ["The spectrum is that of independent particles, without local fields or spin–orbit coupling. The free electrons' damping isn't calculated, but taken as 0.1 eV. The transitions between bands are smeared by 0.1 eV, and their lifetimes, which would smooth peaks and dips, are left out.", "A reflectance is a flat surface's at normal incidence, and the colour is that of its mirror reflection in daylight. They and ε are means over polarisations. The film is free-standing and has that mean ε, and the sunlight is AM1.5G. The sphere is far smaller than the wavelength, and a value for a range is a mean over photon energy.", "These are the figures of the magnetic order that is given, and can change much with that order. The plasma energy and colour can be far off if the moments are false. The 4f electrons of Ho are held in the core, so every transition from or to them is missing.", "The lowest plasmon is taken as the first energy at which ε₁ rises through zero with an ε₂ under 2, or under 5 if that zero is sharp. The strongest peak of energy loss can lie far higher. Over 8 eV ε₁ often grazes zero, so the plasmon can be many eV wide, and another zero could have counted. Its energy hasn't been tested against measurement.", "The remaining notes are on the crystal's structure and ground state.", "Ho is calculated as trivalent, with its 4f electrons held in the core, so their moment and levels are left out. Its PAW file is pslibrary's, regenerated with an added f projector that was set by agreement with VASP.", "r²SCAN can give a metal moments that are too large, or that the real one lacks, and can choose the wrong order.", "r²SCAN's large moments on Mn made several metals' volumes over 5% too large in our tests."], "caution": "The crystal's structure or ground state is in some doubt; see the notes after the results.", "structure": {"cell": {"a": 12.677}, "sites": [["Ho", "24e", 0.296, 0, 0], ["Mn", "4a", 0, 0, 0], ["Mn", "24d", 0, 0.25, 0.25], ["Mn", "32f", 0.1197, 0.1197, 0.1197], ["Mn", "32f", 0.3224, 0.3224, 0.3224]], "relaxed_in": "r²SCAN", "starting_structure": "a measured one from the Crystallography Open Database"}, "values": {"unscreened_plasma_energy_of_free_electrons_eV": 1.69, "lowest_plasmon_eV": 13.76, "interband_onset_eV": null, "reflectance_percent": {"450 nm": 45, "550 nm": 53, "633 nm": 55, "650 nm": 55}, "permittivity_at_633_nm": {"ε1": -0.06, "ε2": 22}, "interband_ε2": {"0.5 eV": 36, "0.75 eV": 40, "1 eV": 35, "1.25 eV": 32, "1.5 eV": 32, "2 eV": 21, "3 eV": 11, "5 eV": 6.8}, "plasmonic_quality_−ε1/ε2_at_633_nm": 0.0, "colour_CIELAB": {"L*": 78, "a*": 0, "b*": 7, "C*": 7}, "sunlight_absorbed_by_an_opaque_piece_percent": 45, "daylight_through_a_10_nm_film_percent": 26, "absorption_of_a_small_sphere_in_water_um2_per_um3": {"400 to 700 nm": 18, "700 to 1350 nm": 4.5}, "mean_interband_ε2_from_800_to_2500_nm": 35}, "ground_state": {"method": "r²SCAN", "program": "our DFT code", "energy_above_hull_meV_per_atom": 0, "magnetic_order_without_4f_moments": "ferrimagnetic"}, "notes_on_the_results": {"notes": ["The mean ε₁ first rises through zero at 0.28 eV, but with an ε₂ of 34 that is too damped to count as a plasmon. The lowest zero that is sharp, or has little loss, is the plasmon at 13.76 eV.", "Up to 8 eV, the mean ε₂ of the transitions between bands has a local peak of 41 at 0.7 eV. It is already over 1 at 0.3 eV, the lowest energy that is looked at, so no onset is given. A clear window, in which it stays under 1 just above the plasmon, is looked for only where the plasmon lies under 5 eV.", "The absorption of a small sphere of it in water has no strong, clear peak between 0.5 and 5 eV, but rises to 75 μm² per μm³ by 5 eV. The sphere's plasmon needs ε₁ near −3.5 and a small ε₂.", "The remaining notes are on the crystal's structure and ground state.", "Its volume ends 8% larger than in the measured structure from which it began, which is beyond the usual error."]}, "run_times": {"this_property": ["Our DFT code, r²SCAN single point with independent-particle optics (29 atoms, 6×6×6 k-mesh, 519 bands, k·p interpolation between the k-points, spin-polarised): 3.7 min on 16 vCPUs (Intel Xeon)."]}}